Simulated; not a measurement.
{"title": "H₂O breaking the Si–O back bond of (*O)₃Si(OH), with NH₃ as the proton's relay, on α-cristobalite SiO₂(101) with 4.9 single silanols per nm²", "sort": "cleavage of a back bond", "process": "chemical etching, by neutral molecules or atoms in a vacuum, with no ions, light or solvent", "equation": "(*O)₃Si(OH) + H₂O(g) + NH₃(g) → (*O)₂Si(OH)₂ + *OH + NH₃(g)", "notation": "A star marks an atom that is bound to the rest of the solid, a dot a dangling bond, and (g) one molecule or atom in the gas.", "surface": "α-cristobalite SiO₂(101) with 4.9 single silanols per nm².", "molecules": ["H₂O, water", "NH₃, ammonia"], "series": [{"series": "A molecule breaks one of a surface atom's bonds (the proton's relay: NH₃; the surface: α-cristobalite SiO₂(101) with 4.9 single silanols per nm²; the site: 1; the bond: to *O (a back bond); the atom's end groups: (OH); the atom's bonds to the solid: 3)", "what_changes": "the etchant", "here": "H₂O"}, {"series": "A molecule breaks one of a surface atom's bonds (the etchant: H₂O; the surface: α-cristobalite SiO₂(101) with 4.9 single silanols per nm²; the site: 1; the bond: to *O (a back bond); the atom's end groups: (OH); the atom's bonds to the solid: 3)", "what_changes": "the proton's relay", "here": "NH₃"}, {"series": "A molecule breaks one of a surface atom's bonds (the etchant: H₂O; the proton's relay: NH₃; the atom's end groups: (OH); the atom's bonds to the solid: 3; the kind of bond: one to the solid)", "what_changes": "the surface and its site, and where an atom has unlike bonds the one that breaks", "here": "α-cristobalite SiO₂(101) with 4.9 single silanols per nm²; site 1; (*O)₃Si(OH); bond to *O (a back bond)"}, {"series": "A molecule breaks one of a surface atom's bonds (the etchant: H₂O; the proton's relay: NH₃; the surface: α-cristobalite SiO₂(101) with 4.9 single silanols per nm²; the site: 1; the atom's end groups at first: (OH); the kind of bond: one to the solid; the earlier steps' gas: H₂O)", "what_changes": "the number of earlier steps on that atom", "here": "0, (*O)₃Si(OH), bond to *O (a back bond)"}], "method": {"slab": "The slab was cut from the bulk crystal, with two sheets of tetrahedra. Its lowest layers are held at the bulk's places, and their cut bonds are capped with H. Its top was annealed with the learned potential PET-MAD-S 1.6, and r²SCAN+rVV10 then chose among several forms. For this record DFT relaxed all but the 40 held atoms of the slab's 112 (Si₃₂H₁₆O₆₄), in a periodic cell of 12.86 by 12.86 Å at 99° (1.63 nm²) that is 25 Å high. The cell's sides and the held atoms' places were set beforehand, with our DFT code, another plane-wave PAW code.", "dft": "Plane-wave PAW DFT in VASP 6.6.1, with a cutoff of 500 eV, the Γ point alone, Gaussian smearing of 0.01 eV and a dipole correction. Each gas is one molecule in a box, at the same cutoff. The PAW datasets are VASP's H_GW, N_GW_new, O_GW_new and Si, whose projectors are applied in real space on slabs. Structures were converged on r²SCAN+rVV10's own forces, to 0.03 eV/Å unless a doubt says otherwise, by our optimiser, in which a learned potential only chooses the next point. Each energy is then a single point from a fresh start, with its total moment held at a whole number. Where a closed shell on a slab had orbitals that polarise easily, or a narrow gap, a start with opposed moments was tried too, and a triplet if that won, if the gap was narrow or, in r²SCAN+rVV10, if one atom had filled and empty levels close together. A molecule with a small gap was tried at other total moments. Other methods began from r²SCAN+rVV10's moments, and on a slab kept an open shell's total. The lowest state is given, and that search can miss a lower one. The values in HSE06-D3(BJ), rev-vdW-DF2 and RPBE are such single points on r²SCAN+rVV10's structures, and not those methods' own minima or saddles. RPBE has no dispersion term, so can put a state that dispersion binds, as it does a large adsorbed molecule, far too high. Short launches in RPBE start each run, seed its spins, and print the charges of r²SCAN+rVV10's orbitals, which they then hold still. Their energies and forces, of which VASP can warn, aren't used. HSE06's exact exchange is on VASP's coarser grid (PRECFOCK = Fast), which by an estimate puts about 1% of such cases off by 0.02 to 0.05 eV, or over 10% of a small value.", "search": "Paths were searched with the potential PET-MAD (PET-MAD-S 1.6, learned from r²SCAN without spin), with D3(BJ) added. From 3 choices of reacting atoms it relaxed 179 poses with the bonds half made, tried to climb from 35 of them to saddles, and drove the bonds from 16 other starts, and found 12 paths, repeats included. 7 of the lowest paths were then tried in DFT. The record gives one that runs downhill from the gas if there is one, and otherwise the lowest, preferring those without side reactions. Each saddle has a negative curvature in DFT, and was followed down on both sides. A lower path, or another reaction altogether, may exist. Any barrier between the gas and the path's start wasn't searched for in DFT. Beside those counts, a second search from 35 new starts, with another learned potential, offered DFT two further paths. The lowest product was also sought by a second search, from new starts. Adsorbed forms were then sought again, by 238 relaxations on PET-MAD, this time also keeping those in which a proton passes to a base. DFT relaxed none of the new forms.", "clusters": "A value “on a cluster” is the slab's in HSE06-D3(BJ), plus the named method's less HSE06-D3(BJ)'s on H11NO5Si2, which is cut from each structure around the reacting atoms, with H on its 5 cut bonds. A gas is its own cluster. Those runs are PySCF's, all-electron and scalar-relativistic (X2C), with density fitting and no counterpoise correction. The functionals are in x2c-TZVPPall with added diffuse functions, and the VV10 and rVV10 terms are evaluated on densities that were converged without them. CCSD(T) is on restricted Hartree–Fock orbitals in x2c-TZVPPall, with a frozen core, and without the empty natural orbitals that MP2 and HSE06 hardly fill. MP2 adds those orbitals and the step to x2c-QZVPPall with diffuse functions, without extrapolating. Whatever the cluster leaves out, such as most of a molecule's binding by dispersion, stays the hybrid's. As a test of the cut, the change from r²SCAN+rVV10 to HSE06-D3(BJ) in the barrier differs by 0.01 eV between cluster and slab, or 1% of that value. In six steps of deposition, ωB97M-V's values on a cluster lay a mean 0.07 eV (6%) from its values on the whole slab in our DFT code, mostly binding more, and 0.19 eV (25%) for one adsorption.", "zero_point_terms": "They are harmonic, from the vibrations of 14 atoms at and around the reacting bonds, with all the others held. DFT's are from central differences of 0.03 Å, which soften the turning of an X–H, so that a free H₂'s or HF's reads up to about 200i cm⁻¹. "}, "known_errors": ["Where 17 saddles from the same search were set against experiments, mostly for small molecules on silicon and metals, r²SCAN+rVV10's energy from the gas was off by 0.38 eV on average (70% of their mean size), and too low in 16. Against seven measured activation energies of eliminations from silanes, halodisilanes and germanes in the gas, r²SCAN+rVV10 with zero-point terms was off by 0.18 eV on average (8%), and missed our mark on the changes between like reactions (0.28 eV off, or about 100% of their mean size). On those molecules ωB97M-V (7%) and CCSD(T) (5%) met our marks. The highest step of one atom's removal didn't predict the measured activation energies of eight whole etches of Si and SiO₂, and missed our mark. Three of those, all by halogens or their atoms, had a stage for which no path to a stable product was found, and the other five were off by 0.8 eV on average (about 80%). These checks, and any counts of repeated searches, are from calculations in our DFT code, another code. The quickest 26 of 28 steps that were searched afresh in both codes had the same sort of outcome, though in one a search found only a part of the path. Their r²SCAN+rVV10 barriers and other energies differed by a mean 0.018 eV (under 2%), and by at most 0.05 eV but for two reaction energies (0.13 and 0.28 eV), whose searches probably found different products. The other 2 weren't compared.", "In a random 44 steps with a whole barrier, a harder search from another seed moved that by a mean 0.04 eV (3%), and lowered no highest saddle by over 0.05 eV, but in two it found only a barrier 0.3 or 0.5 eV (5 or 48%) higher. Of eight with a partial or stray path, it lowered one by 1.05 eV (75% of those barriers' mean). Of 11 with no barrier, it gave a saddle in one. ", "Energies are electronic ones, extrapolated to no smearing, with no zero-point, thermal or entropy terms and no spin–orbit coupling. They hold for this slab and coverage, and the slab's size wasn't varied for this case.", "A lower adsorbed form may still lie nearby. "], "reacting_bonds": {"mechanism_searched": "The reacting Si atom gains OH, and the O atom from which it parts gains H. The proton goes by way of NH₃, which takes it and gives up one of its own.", "site_and_mechanism": "by a relay", "bonds_to_form": ["Si81–O113", "N116–H114", "O85–H117"], "bonds_to_break": ["O113–H114", "N116–H117", "Si81–O85"]}, "outcome": "Three saddles were found on the path. The step's largest rise is from the adsorbed complex to the products apart.", "values": [{"quantity": "barrier", "definition": "The energy of saddle 3 less that of the adsorbed complex. It's the path's largest rise from a minimum to a later saddle. The path itself starts 0.15 eV above the latter, and no barrier between those two was calculated.", "eV": {"r²SCAN+rVV10": 1.02, "CCSD(T) on a cluster": 1.22, "HSE06-D3(BJ)": 1.12, "rev-vdW-DF2": 1.04, "RPBE": 1.48, "ωB97M-V on a cluster": 1.14}, "agreement": "The slab's 3 methods with dispersion span 0.10 eV, or 10% of r²SCAN+rVV10's value.", "zero_point_term_to_add_eV": {"r²SCAN+rVV10": -0.02}}, {"quantity": "saddle's energy from the gas", "definition": "The energy of saddle 3 less that of the reactants apart. It's negative where the saddle lies below the gas's level.", "eV": {"r²SCAN+rVV10": -0.34, "CCSD(T) on a cluster": 0.02, "HSE06-D3(BJ)": -0.15, "rev-vdW-DF2": -0.22, "RPBE": 0.9, "ωB97M-V on a cluster": -0.09}, "agreement": "The slab's 3 methods with dispersion agree on the sign, and span 0.19 eV, or 56% of r²SCAN+rVV10's value. RPBE, without dispersion, has the opposite sign to r²SCAN+rVV10.", "zero_point_term_to_add_eV": {"r²SCAN+rVV10": 0.17}}, {"quantity": "reverse barrier", "definition": "The energy of saddle 3 less that of the path's end. It's the largest such rise on the way back from the path's end.", "eV": {"r²SCAN+rVV10": 0.26, "CCSD(T) on a cluster": 0.3, "HSE06-D3(BJ)": 0.3, "rev-vdW-DF2": 0.2, "RPBE": 0.23, "ωB97M-V on a cluster": 0.24}, "agreement": "The slab's 3 methods with dispersion span 0.10 eV, or 38% of r²SCAN+rVV10's value.", "zero_point_term_to_add_eV": {"r²SCAN+rVV10": -0.02}}, {"quantity": "largest rise", "definition": "Each method's own largest rise from one state to a later one, between the reactants and the products, among the states that it calculated. In r²SCAN+rVV10 it's from the adsorbed complex to the products apart. In r²SCAN+rVV10 its surface after the step lies 0.27 eV above the lowest product found, so a better way to the gas may need up to that much less.", "eV": {"r²SCAN+rVV10": 1.47, "CCSD(T) on a cluster": 1.48, "HSE06-D3(BJ)": 1.49, "rev-vdW-DF2": 1.52, "RPBE": 1.49, "ωB97M-V on a cluster": 1.47}, "agreement": "The slab's 3 methods with dispersion span 0.05 eV, or 3% of r²SCAN+rVV10's value.", "zero_point_term_to_add_eV": {"r²SCAN+rVV10": -0.06}}, {"quantity": "adsorption energy", "definition": "The energy of the adsorbed complex less that of the reactants apart. It's negative where the gas binds, before it reacts. Only places near the reacting sites were searched.", "eV": {"r²SCAN+rVV10": -1.36, "CCSD(T) on a cluster": -1.2, "HSE06-D3(BJ)": -1.27, "rev-vdW-DF2": -1.27, "RPBE": -0.58, "ωB97M-V on a cluster": -1.23}, "agreement": "The slab's 3 methods with dispersion agree on the sign, and span 0.09 eV, or 7% of r²SCAN+rVV10's value. RPBE, without dispersion, has the same sign as r²SCAN+rVV10.", "zero_point_term_to_add_eV": {"r²SCAN+rVV10": 0.18}}, {"quantity": "reaction energy", "definition": "The energy of the products apart less that of the reactants apart. It's negative where the step releases energy. The surface after was relaxed from this path's end, and may not be in its lowest form.", "eV": {"r²SCAN+rVV10": 0.11, "CCSD(T) on a cluster": 0.28, "HSE06-D3(BJ)": 0.22, "rev-vdW-DF2": 0.26, "RPBE": 0.92, "ωB97M-V on a cluster": 0.24}, "agreement": "The slab's 3 methods with dispersion agree on the sign, and span 0.15 eV, or 136% of r²SCAN+rVV10's value. RPBE, without dispersion, has the same sign as r²SCAN+rVV10.", "zero_point_term_to_add_eV": {"r²SCAN+rVV10": 0.12}}, {"quantity": "reaction energy to the lowest product found", "definition": "The same equation's energy, to the lowest product of a separate search over sites and conformers, which a learned potential proposed and DFT relaxed. No path to that product was calculated. This case's series take this value. Its route or site: by a relay. In it O57 is bonded to H117 and Si53; Si81 is bonded to O113, O78, O85 and O105; O113 is bonded to H115 and Si81; H117 is bonded to O57.", "eV": {"r²SCAN+rVV10": -0.16, "HSE06-D3(BJ)": -0.05, "rev-vdW-DF2": -0.07, "RPBE": 0.32}, "agreement": "The slab's 3 methods with dispersion agree on the sign, and span 0.11 eV, or 69% of r²SCAN+rVV10's value. RPBE, without dispersion, has the opposite sign to r²SCAN+rVV10."}, {"quantity": "reaction energy before anything leaves", "definition": "The energy of the path's end less that of the reactants apart.", "eV": {"r²SCAN+rVV10": -0.6, "CCSD(T) on a cluster": -0.27, "HSE06-D3(BJ)": -0.45, "rev-vdW-DF2": -0.43, "RPBE": 0.67, "ωB97M-V on a cluster": -0.33}, "agreement": "The slab's 3 methods with dispersion agree on the sign, and span 0.17 eV, or 28% of r²SCAN+rVV10's value. RPBE, without dispersion, has the opposite sign to r²SCAN+rVV10.", "zero_point_term_to_add_eV": {"r²SCAN+rVV10": 0.19}}, {"quantity": "desorption energy of what leaves", "definition": "The energy of the products apart less that of the path's end. It includes the surface's relaxation afterwards, and no barrier to it was searched for. In r²SCAN+rVV10 its surface after the step lies 0.27 eV above the lowest product found, so a better way to the gas may need up to that much less.", "eV": {"r²SCAN+rVV10": 0.71, "CCSD(T) on a cluster": 0.55, "HSE06-D3(BJ)": 0.67, "rev-vdW-DF2": 0.68, "RPBE": 0.25, "ωB97M-V on a cluster": 0.57}, "agreement": "The slab's 3 methods with dispersion agree on the sign, and span 0.04 eV, or 6% of r²SCAN+rVV10's value. RPBE, without dispersion, has the same sign as r²SCAN+rVV10.", "zero_point_term_to_add_eV": {"r²SCAN+rVV10": -0.07}}], "rate_constants": {"about": "log₁₀ of rates in s⁻¹ over one saddle at one site, by harmonic transition-state theory. Each takes its method's energies, and r²SCAN+rVV10's quantum vibrations of the atoms that the zero-point terms cover, with those under 50 cm⁻¹ raised to that. The spread is that of the methods with dispersion. It isn't the whole error, since tunnelling, other paths, anharmonic motion and the other atoms' entropy are left out. None is given where a barrier is too low for the theory, or from a molecule that the method binds by under 3kT. They haven't been checked against measurements, and aren't rates of growth or etching.", "tables": [{"of": "From the adsorbed complex over saddle 3. The molecule can desorb instead, so this doesn't rank gases by how readily they react. The products lie above this saddle, so the whole step can be far slower.", "rates": [{"celsius": 25, "log10_per_second": {"r²SCAN+rVV10": -5.1, "CCSD(T) on a cluster": -8.7, "HSE06-D3(BJ)": -6.9, "rev-vdW-DF2": -5.6, "RPBE": -13.0, "ωB97M-V on a cluster": -7.3}, "spread_in_decades": 3.6}, {"celsius": 250, "log10_per_second": {"r²SCAN+rVV10": 1.9, "CCSD(T) on a cluster": -0.2, "HSE06-D3(BJ)": 0.9, "rev-vdW-DF2": 1.6, "RPBE": -2.6, "ωB97M-V on a cluster": 0.6}, "spread_in_decades": 2.1}, {"celsius": 600, "log10_per_second": {"r²SCAN+rVV10": 5.5, "CCSD(T) on a cluster": 4.3, "HSE06-D3(BJ)": 4.9, "rev-vdW-DF2": 5.4, "RPBE": 2.9, "ωB97M-V on a cluster": 4.8}, "spread_in_decades": 1.2}]}, {"of": "Backwards from the path's end over saddle 3. The molecule can desorb instead, so this doesn't rank gases by how readily they react.", "rates": [{"celsius": 25, "log10_per_second": {"r²SCAN+rVV10": 8.5, "CCSD(T) on a cluster": 7.8, "HSE06-D3(BJ)": 7.9, "rev-vdW-DF2": 9.4, "RPBE": 8.9, "ωB97M-V on a cluster": 8.8}, "spread_in_decades": 1.6}, {"celsius": 250, "log10_per_second": {"r²SCAN+rVV10": 10.3, "CCSD(T) on a cluster": 9.9, "HSE06-D3(BJ)": 9.9, "rev-vdW-DF2": 10.8, "RPBE": 10.5, "ωB97M-V on a cluster": 10.4}, "spread_in_decades": 0.9}, {"celsius": 600, "log10_per_second": {"r²SCAN+rVV10": 11.3, "CCSD(T) on a cluster": 11.0, "HSE06-D3(BJ)": 11.0, "rev-vdW-DF2": 11.6, "RPBE": null, "ωB97M-V on a cluster": 11.4}, "spread_in_decades": 0.6}]}]}, "notes": ["Where two minima follow each other on the path, the saddle between them wasn't located. They can differ in conformation or in bonding."], "states": {"about": "All of these are r²SCAN+rVV10's, unless a key names another method. An atom's number is its place in the cell, and a bonded neighbour is any atom within about 1.3 times the sum of the covalent radii, which at a saddle can be a mere contact. Energies count from the surface before the step, with any arriving gas far away. An imaginary wavenumber is from DFT's curvature along a direction that the optimiser's model gave, so its size is roughly a lower limit. Stiff vibrations are the harmonic ones above 1300 cm⁻¹, of the atoms around the reacting bonds alone. A slab's gap and edges are those of the whole thin slab at its k-points, surface states and underside included, so they aren't the material's own. Where a molecule has no bound empty level, its LUMO is a state of its box. The dipole is the whole cell's, and is positive where its positive end is on top. Bader's charges are from VASP's smooth valence density, in basins that critic2 found, and in tests lay up to 0.23 e from those of our DFT code (about 6% of Si's, and 10% of H's). ", "in_order": [{"state": "the surface before the step", "is": "a minimum", "lengths_Å": {"Si81–O85": 1.62}, "stiff_vibrations_per_cm": [3772], "bonded_neighbours_Å": {"Si81": "O85 1.62, O78 1.62, O57 1.62, O105 1.63", "O85": "Si81 1.62, Si61 1.62"}, "bader_charges_e": {"Si81": 3.24, "O85": -1.62}, "gap_eV": {"r²SCAN+rVV10": 6.71, "HSE06-D3(BJ)": 7.75}, "band_edges_from_the_vacuum_eV": {"r²SCAN+rVV10": {"highest_filled": -8.31, "lowest_empty": -1.59}, "HSE06-D3(BJ)": {"highest_filled": -9.19, "lowest_empty": -1.44}}, "dipole_e_Å": -0.1, "angles_deg": {"Si81–O85–Si61": 141}}, {"state": "the first arriving gas", "is": "a molecule of H₂O", "lengths_Å": {"O113–H114": 0.96}, "stiff_vibrations_per_cm": [1629, 3778, 3882], "bonded_neighbours_Å": {"O113": "H114 0.96, H115 0.96", "H114": "O113 0.96"}, "bader_charges_e": {"O113": -1.25, "H114": 0.62}, "homo_lumo_gap_eV": {"r²SCAN+rVV10": 7.19, "HSE06-D3(BJ)": 7.95}}, {"state": "the second arriving gas", "is": "a molecule of NH₃", "lengths_Å": {"N116–H117": 1.01}, "stiff_vibrations_per_cm": [1663, 1665, 3449, 3570, 3574], "bonded_neighbours_Å": {"N116": "H118 1.01, H117 1.01, H119 1.01", "H117": "N116 1.01"}, "bader_charges_e": {"N116": -1.23, "H117": 0.41}, "homo_lumo_gap_eV": {"r²SCAN+rVV10": 6.21, "HSE06-D3(BJ)": 6.75}}, {"state": "the adsorbed complex", "is": "a minimum off the path, the lowest that was found with the gas whole, which may lie at another site", "energy_eV": -1.36, "lengths_Å": {"N116–H114": 1.67, "O113–H114": 1.02, "N116–H117": 1.02, "O113–H110": 1.64, "O113–H102": 1.79}, "bonded_neighbours_Å": {"H102": "O98 0.98", "H110": "O106 0.99", "O113": "H115 0.96, H114 1.02", "H114": "O113 1.02", "N116": "H119 1.02, H117 1.02, H118 1.02", "H117": "N116 1.02"}, "bader_charges_e": {"H102": 0.7, "H110": 0.7, "O113": -1.34, "H114": 0.68, "N116": -1.28, "H117": 0.45, "sum over the atoms from the gas": 0.07}, "gap_eV": {"r²SCAN+rVV10": 6.37, "HSE06-D3(BJ)": 7.31}, "dipole_e_Å": 0.32}, {"state": "the path's start", "is": "a minimum", "energy_eV": -1.2, "lengths_Å": {"Si81–O113": 3.73, "N116–H114": 1.77, "O85–H117": 4.07, "O113–H114": 1.0, "N116–H117": 1.02, "Si81–O85": 1.62}}, {"state": "saddle 1", "is": "a saddle", "energy_eV": -0.69, "lengths_Å": {"Si81–O113": 2.4, "N116–H114": 1.74, "O85–H117": 4.48, "O113–H114": 1.0, "N116–H117": 1.02, "Si81–O85": 1.63}, "angles_deg": {"H114–O113–Si81": 137, "O85–Si81–O113": 78, "O113–H114–N116": 179, "H117–N116–H114": 112, "N116–H117–O85": 85, "Si81–O85–H117": 102}, "bonded_neighbours_Å": {"Si81": "O78 1.62, O85 1.63, O105 1.65, O57 1.67", "O85": "Si61 1.60, Si81 1.63", "O113": "H115 0.96, H114 1.00", "H114": "O113 1.00", "N116": "H119 1.01, H118 1.02, H117 1.02", "H117": "N116 1.02"}, "bader_charges_e": {"Si81": 3.25, "O85": -1.62, "O113": -1.33, "H114": 0.68, "N116": -1.31, "H117": 0.47}, "gap_eV": {"r²SCAN+rVV10": 5.71, "HSE06-D3(BJ)": 6.6}, "dipole_e_Å": 0.37}, {"state": "intermediate 1", "is": "a minimum", "energy_eV": -0.75, "lengths_Å": {"Si81–O113": 1.97, "N116–H114": 1.56, "O85–H117": 4.06, "O113–H114": 1.05, "N116–H117": 1.02, "Si81–O85": 1.65}}, {"state": "saddle 2", "is": "a saddle", "energy_eV": -0.37, "lengths_Å": {"Si81–O113": 1.78, "N116–H114": 1.1, "O85–H117": 3.34, "O113–H114": 1.49, "N116–H117": 1.02, "Si81–O85": 1.73}, "angles_deg": {"H114–O113–Si81": 107, "O85–Si81–O113": 83, "O113–H114–N116": 173, "H117–N116–H114": 108, "N116–H117–O85": 99, "Si81–O85–H117": 82}, "bonded_neighbours_Å": {"Si81": "O78 1.67, O57 1.70, O105 1.72, O85 1.73, O113 1.78", "O85": "Si61 1.58, Si81 1.73", "O113": "H115 0.96, Si81 1.78", "H114": "N116 1.10", "N116": "H119 1.01, H117 1.02, H118 1.03, H114 1.10", "H117": "N116 1.02"}, "bader_charges_e": {"Si81": 3.25, "O85": -1.62, "O113": -1.4, "H114": 0.59, "N116": -1.33, "H117": 0.53}, "gap_eV": {"r²SCAN+rVV10": 5.18, "HSE06-D3(BJ)": 6.09}, "dipole_e_Å": 0.57}, {"state": "intermediate 2", "is": "a minimum", "energy_eV": -0.43, "lengths_Å": {"Si81–O113": 1.73, "N116–H114": 1.06, "O85–H117": 2.54, "O113–H114": 1.75, "N116–H117": 1.03, "Si81–O85": 1.77}}, {"state": "intermediate 3", "is": "a minimum", "energy_eV": -0.41, "lengths_Å": {"Si81–O113": 1.68, "N116–H114": 1.02, "O85–H117": 1.58, "O113–H114": 2.81, "N116–H117": 1.08, "Si81–O85": 1.87}}, {"state": "saddle 3", "is": "a saddle", "energy_eV": -0.34, "lengths_Å": {"Si81–O113": 1.65, "N116–H114": 1.02, "O85–H117": 1.25, "O113–H114": 2.8, "N116–H117": 1.25, "Si81–O85": 2.16}, "angles_deg": {"H114–O113–Si81": 97, "O85–Si81–O113": 78, "O113–H114–N116": 103, "H117–N116–H114": 109, "N116–H117–O85": 174, "Si81–O85–H117": 98}, "imaginary_wavenumber_per_cm": 238, "bonded_neighbours_Å": {"Si81": "O57 1.64, O113 1.65, O78 1.66, O105 1.68, O85 2.16", "O85": "H117 1.25, Si61 1.60, Si81 2.16", "O113": "H115 0.96, Si81 1.65", "H114": "N116 1.02", "N116": "H114 1.02, H119 1.02, H118 1.02, H117 1.25", "H117": "O85 1.25, N116 1.25"}, "bader_charges_e": {"Si81": 3.23, "O85": -1.53, "O113": -1.47, "H114": 0.47, "N116": -1.29, "H117": 0.6}, "gap_eV": {"r²SCAN+rVV10": 6.03, "HSE06-D3(BJ)": 7.04}, "dipole_e_Å": 0.32}, {"state": "the path's end", "is": "a minimum", "energy_eV": -0.6, "lengths_Å": {"Si81–O113": 1.6, "N116–H114": 1.01, "O85–H117": 1.07, "O113–H114": 2.97, "N116–H117": 1.48, "Si81–O85": 3.16}, "bonded_neighbours_Å": {"Si81": "O113 1.60, O105 1.63, O57 1.63, O78 1.64", "O85": "H117 1.07, Si61 1.59", "O113": "H115 0.99, Si81 1.60", "H114": "N116 1.01", "N116": "H114 1.01, H119 1.02, H118 1.02", "H117": "O85 1.07"}, "bader_charges_e": {"Si81": 3.22, "O85": -1.52, "O113": -1.51, "H114": 0.46, "N116": -1.3, "H117": 0.66}, "gap_eV": {"r²SCAN+rVV10": 6.23, "HSE06-D3(BJ)": 7.2}, "dipole_e_Å": 0.23}, {"state": "the surface after the step", "is": "a minimum", "lengths_Å": {"Si81–O113": 1.6, "O85–H117": 0.97, "Si81–O85": 3.15}, "stiff_vibrations_per_cm": [3562, 3585, 3746], "bonded_neighbours_Å": {"Si81": "O113 1.60, O105 1.63, O57 1.63, O78 1.65", "O85": "H117 0.97, Si61 1.62", "O113": "H115 0.97, Si81 1.60", "H117": "O85 0.97"}, "bader_charges_e": {"Si81": 3.22, "O85": -1.48, "O113": -1.5, "H117": 0.69}, "gap_eV": {"r²SCAN+rVV10": 6.48, "HSE06-D3(BJ)": 7.61}, "band_edges_from_the_vacuum_eV": {"r²SCAN+rVV10": {"highest_filled": -8.13, "lowest_empty": -1.65}, "HSE06-D3(BJ)": {"highest_filled": -9.1, "lowest_empty": -1.48}}, "dipole_e_Å": -0.19}, {"state": "the leaving gas", "is": "a molecule of NH₃", "lengths_Å": {"N116–H114": 1.01}, "stiff_vibrations_per_cm": [1662, 1665, 3449, 3570, 3572], "bonded_neighbours_Å": {"H114": "N116 1.01", "N116": "H118 1.01, H114 1.01, H119 1.01"}, "bader_charges_e": {"H114": 0.41, "N116": -1.23}, "homo_lumo_gap_eV": {"r²SCAN+rVV10": 6.21, "HSE06-D3(BJ)": 6.76}}]}, "structures": {"about": "Positions in Å of the reacting groups and the atoms that hold them, with the vacuum along +z. The minima and saddles are r²SCAN+rVV10's. The slab is periodic in its plane, so two bonded atoms may be printed a cell apart.", "the path's start": "O57 5.25 11.18 11.62; Si61 7.39 14.06 11.87; O78 3.75 13.22 12.38; Si81 5.04 12.33 12.74; O85 6.34 13.30 12.84; O105 4.69 11.68 14.19; O113 2.99 13.73 15.52; H114 3.54 14.57 15.58; H115 3.60 13.04 15.23; N116 4.20 16.21 15.57; H117 5.11 16.40 15.16; H118 3.51 16.69 15.00; H119 4.19 16.65 16.49", "saddle 1": "O57 5.22 11.15 11.63; Si61 7.31 13.95 11.85; O78 3.70 13.08 12.41; Si81 4.99 12.23 12.88; O85 6.35 13.12 12.84; O105 4.62 11.21 14.13; O113 4.75 13.58 14.85; H114 4.60 14.54 15.06; H115 4.42 13.07 15.59; N116 4.35 16.24 15.40; H117 5.13 16.80 15.08; H118 3.54 16.48 14.84; H119 4.16 16.50 16.36", "saddle 2": "O57 5.31 11.15 11.78; Si61 7.30 13.91 11.81; O78 3.74 13.20 12.48; Si81 4.92 12.17 13.08; O85 6.33 13.14 12.79; O105 3.89 10.99 13.77; O113 5.18 12.70 14.76; H114 4.50 14.02 14.92; H115 6.08 13.05 14.78; N116 4.05 15.03 14.92; H117 4.38 15.52 14.08; H118 3.02 14.94 14.83; H119 4.29 15.56 15.74", "saddle 3": "O57 5.41 11.28 11.69; Si61 7.28 14.14 11.83; O78 3.67 13.08 12.53; Si81 4.79 11.97 13.04; O85 6.13 13.64 12.82; O105 3.67 10.84 13.58; O113 5.63 11.93 14.46; H114 4.91 14.48 15.37; H115 6.48 12.38 14.39; N116 5.00 15.05 14.54; H117 5.60 14.40 13.65; H118 4.07 15.27 14.19; H119 5.48 15.92 14.76", "the path's end": "O57 5.08 10.87 11.71; Si61 7.52 14.34 11.78; O78 3.60 12.80 12.54; Si81 4.54 11.57 13.08; O85 6.61 13.96 13.02; O105 3.57 10.57 13.94; O113 5.68 11.95 14.15; H114 5.00 14.52 15.47; H115 6.31 12.62 13.80; N116 5.07 15.14 14.67; H117 5.95 14.53 13.64; H118 4.14 15.30 14.31; H119 5.45 16.03 14.97"}, "run_times": ["search for the lowest product with the learned potential PET-MAD and D3(BJ), 2 runs (115 to 119 atoms): 572 to 650 s each on 16 vCPUs (AMD EPYC).", "search for the step's paths with the learned potential PET-MAD and D3(BJ) (119 atoms): 6,587 s on 16 vCPUs (Intel Xeon).", "starts for a second search with the learned potential PET-MAD and D3(BJ) (119 atoms): 285 s on 8 vCPUs (Intel Xeon).", "searches for saddles and their ends with a learned potential, and not DFT (119 atoms): 372 s on one shared H100.", "single points on a second search's paths with the learned potential PET-MAD and D3(BJ) (119 atoms): 368 s on 4 vCPUs (Intel Xeon).", "first guesses at the step's saddles with the learned potential PET-MAD and D3(BJ) (115 atoms): 372 s on 16 vCPUs (AMD EPYC).", "relaxations with a learned potential, and not DFT (115 atoms): 52 s on one shared H100.", "checks of the proposed structures with the learned potential PET-MAD and D3(BJ) (115 atoms): 33 s on 8 vCPUs (AMD EPYC).", "search for adsorbed complexes with the learned potential PET-MAD and D3(BJ), 2 runs (119 atoms): 1,209 to 1,500 s each on 16 vCPUs (AMD EPYC).", "single points of a molecule or a capped cluster in HSE06-D3(BJ), ωB97M-V, r²SCAN+rVV10, in a triple-zeta basis, in PySCF, 10 runs (3 to 19 atoms): 8 to 108 s each on 8 vCPUs (AMD EPYC).", "CCSD(T) of a molecule or a capped cluster in a triple-zeta basis, with MP2 in a quadruple-zeta one, in PySCF, 4 runs (3 to 12 atoms): 6 to 79 s each on 8 vCPUs (AMD EPYC).", "CCSD(T) of a molecule or a capped cluster in a triple-zeta basis, with MP2 in a quadruple-zeta one, in PySCF, 6 runs (15 to 19 atoms): 218 to 676 s each on 16 vCPUs (AMD EPYC, Intel Xeon)."]}